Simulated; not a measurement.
{"defect": "a vacancy of O", "place": "7.5 Å from the electrode's outer plane at interface 1, in the amorphous Al₂O₃", "stack": "amorphous Al₂O₃ between W(110) electrodes with 6.2 more O per nm²", "series": ["A vacancy of O, in a stack of amorphous Al₂O₃ between W(110) electrodes with 6.2 more O per nm², by its depth"], "model": "The clean cell has 259 atoms and an area of 114 Å², with sides of 10.4 and 11.0 Å. It repeats the electrode and the oxide with no vacuum, so it's a shorted capacitor with two interfaces, whose outer planes of metal are 19.1 Å apart. The electrode is 5 atomic planes of bcc W(110). It has r²SCAN's lattice. The oxide has 7 O atoms beyond its formula for each interface. So thin a glass lies partly in layers along the electrodes. The learned potential PET-MAD melted the oxide and cooled it over 19 ps to its bulk's density, with springs that kept the electrode whole and the layers from mixing. r²SCAN took the lowest of 3 such stacks, tried 14 local disturbances on it (none of the last round lowered it by over 0.06 eV), and relaxed its atoms and period. It is one model, and a real interface has many structures. A barrier comes from a straight line through the oxide's inner potentials, extended towards the metal, though in a glass they can bend. ", "method": "Plane-wave PAW DFT, with waves that fade out about a cutoff of 510 eV and end at 561, a shifted 2×2×1 k-mesh and 0.2 eV of Gaussian smearing, extrapolated to none. The meta-GGA r²SCAN and the screened hybrid HSE06 each relaxed all the atoms, and the meta-GGA LAK is a single point on r²SCAN's structures. Each functional's last run had a search for lower electronic states, and a free spin unless a note says otherwise. A hybrid gives the oxide the widest gap of these, and is the least suited to the metal. The learned potential PET-MAD relaxed 17 starts at this site. r²SCAN relaxed 3 of the resulting forms and the unrelaxed site, and then the lowest with its ions moved as for a higher and a lower charge. HSE06 began from r²SCAN's lowest, from any near rival of another charge, from the unrelaxed site, and with those moves if a level lay near the Fermi level. Before r²SCAN's lowest form was chosen, another learned potential relaxed 64 distortions of the best so far, and r²SCAN relaxed 1 of the new forms that it gave. The lattice is the clean stack's. Every formation energy includes r²SCAN's step to a 4×4×1 mesh, which is +0.03 eV. The oxide's band edges are its bulk's in the same functional, lined up by the potential at its inner atoms. A glass's lie in the tails of its bands. The cell is neutral, so any charge on the defect comes from the electrodes, whose Fermi level sets it. Every value is for this cell's 8.8 × 10¹³ defects per cm², with no correction to a lone defect. Inside the oxide that density favours smaller charges, lowers a positive defect's levels and raises a negative one's. No value has vibrations or temperature.", "known_errors": "Against 10 measured barriers for electrons, in stacks with stoichiometric interfaces, HSE06 was 1.34 eV off on average (42% of their size), mostly too low. That failed our check, as it did no better between like cases than predicting no change. Against 8 measured barriers for electrons, in stacks with oxidised interfaces, HSE06 was 0.80 eV off on average (25% of their size), mostly too low. That failed our check, as it did no better between like cases than predicting no change. A defect's shift of the barrier had the measured sign in 9 of 9 cases in HSE06, as a median over sites, though 7 of those medians were under 0.1 eV. No formation energy or size of a shift was checked. Where this model's barriers differ from a real gate's, a defect inside the oxide can take another charge there, and its energy differs by about its charge times that. In r²SCAN, doubling the cell's area (at one k-point) lowered the formation energies of charged defects inside the oxide by 0.07 to 0.21 eV in HfO₂ (four cases, averaging 3.5% of their mean size) and by 0.4 to 0.5 eV in SiO₂ (three, 23%). It moved two in amorphous Al₂O₃ by −0.1 and +0.7 eV, the second of which had rebuilt the small cell's glass, and two at an interface by up to 0.06 eV. A harder search, from other random starts, agreed within 0.02 eV in 22 of 23 sampled cases, and lowered one O vacancy in a glass by 1.4 eV (23%). Both used only PET-MAD. Further starts from another learned potential lowered 5 of 50 cases by over 0.1 eV, by a median of 0.4 eV (19%) and up to 4.8, and the method says whether this case had those. No search annealed, so a lower form can still be missed, above all in a glass.", "notes": ["In HSE06 and r²SCAN the bonding also changed over 5 Å from the defect (6 bonds), which is particular to this model, and the bands' shifts include that dipole. Atoms there moved by up to 0.8 Å, so in another cell the energy could differ by half an eV or more.", "By a continuum model that is good to about a factor of two, with a charge of +2 its periodic copies raise the formation energy by roughly 0.4 eV, against a lone defect's between the same electrodes.", "In HSE06, LAK and r²SCAN the program warned that some Bader basins are unstable, as they can be in a metal, so those atoms' charges are less sure.", "So the bands' shifts may include about that much of the stack's own rearrangement."], "conventions": "A formation energy exchanges atoms with O₂ molecules. Edges and peaks count from the Fermi level, and the near atoms' places from the defect, with z rising through the oxide from interface 1 to 2. The barrier runs from the Fermi level to the oxide's conduction edge, and HSE06's is for its own relaxed stack. The bands' shift fades towards a far electrode because the two are shorted. A peak is one in the density of Kohn–Sham states on the oxide's atoms near the defect, between −5 and +2.8 eV, and isn't a charge transition level. An orbital of both spins that lay wholly on those atoms would count as two states. The defect's charge state counts from the clean site, and is inferred from the count of electrons, the spin and the electrode's gain of Bader electrons, where those agree. Other charge states are given if they were found within 0.7 eV in r²SCAN, or 0.35 in HSE06. The electrode's gain is a tenth to four fifths of the charge, since the oxide's polarisation offsets part of it, and its outer layer can take part. The energy of moving this site's O atom elsewhere is the vacancy's formation energy plus that of the O in its new place, in a separate cell with r²SCAN's structure, so the two don't interact. A negative scavenging energy means that the electrode's interior would take it. An O that is added at the interface often takes another's site and pushes that one along it or into the oxide, so its energy depends on this model's structure.", "the_site_in_the_clean_stack_in_r²SCAN": [{"atom": "O100", "bonds_angstrom": ["Al 1.77", "Al 1.81", "Al 1.89"], "bader_charge": -1.72}], "formation_energy_eV": {"HSE06": 5.4, "LAK": 5.85, "r²SCAN": 5.75}, "inferred_charge_state": {"HSE06": "+2", "LAK": "+2", "r²SCAN": "+2"}, "other_charge_states_found_eV_higher": {"LAK": {"0": 0.44, "+1": 0.27}, "r²SCAN": {"0": 0.52, "+1": 0.41}}, "scavenging_energies_eV": {"between the electrode's inner atoms": {"HSE06": 6.16, "LAK": 6.64, "r²SCAN": 6.13}}, "moving_its_O_to_the_nearer_interface_eV": {"HSE06": 1.22, "LAK": 1.55, "r²SCAN": 1.34}, "electron_barrier_of_the_clean_interface_eV": {"HSE06": 1.33, "LAK": 1.11, "r²SCAN": 1.11}, "agreement_of_the_functionals": {"formation_energy": "the same sign in all, with a spread of 0.45 eV, or 8% of its mean size"}, "relaxed_structure": {"HSE06": {"bonds_angstrom": {"Al137": {"O174": 1.79, "O123": 1.8, "O189": 1.83, "O176": 1.94, "O236": 2.19}, "Al127": {"O160": 1.76, "O191": 1.77, "O84": 1.77, "O107": 1.85}, "Al108": {"O199": 1.67, "O243": 1.76, "O123": 1.81, "O144": 1.87}}, "distances_across_the_vacancy_angstrom": {"Al137–Al108": {"now": 3.32, "clean": 2.69}, "Al137–Al127": {"now": 4.62, "clean": 3.32}, "Al127–Al108": {"now": 4.71, "clean": 3.33}}, "new_bonds_between_host_atoms_angstrom": {"O101–Al165": 1.83, "Al108–O144": 1.87, "Al126–O228": 2.03, "O133–Al215": 2.12, "Al137–O174": 1.79, "Al137–O236": 2.19}, "broken_bonds_angstrom": {"W77–O86": 3.23, "W78–O101": 2.93, "O94–Al108": 3.32, "Al165–O228": 2.97, "O174–Al235": 2.68, "O175–Al193": 2.81}, "largest_move_of_a_host_atom_angstrom": {"within 5 Å": 1.19, "beyond": 0.77}, "near_atoms_angstrom": {"Al127": [0.56, 0.32, -2.16], "O107": [1.47, -1.09, -1.38], "O123": [-1.43, -0.01, 1.93], "Al137": [-0.96, -1.73, 1.69], "O199": [-0.11, 2.54, 1.03], "Al108": [-0.48, 1.5, 2.28], "O160": [-0.82, 1.4, -2.25], "O189": [0.29, -2.73, 0.8], "O84": [1.75, 1.54, -1.68], "O176": [-2.2, -1.92, 0.2], "O94": [2.58, 1.15, 1.03], "Al110": [1.0, -2.74, -0.84], "Al193": [3.11, 1.38, -0.55], "O236": [0.55, -1.27, 3.21], "O82": [-0.35, -3.09, -1.9], "Al158": [-1.9, -3.15, -1.07], "O242": [-3.4, 1.55, -0.89], "O243": [0.81, 1.44, 3.47], "O191": [0.43, -0.21, -3.83], "O174": [-1.54, -3.12, 2.65], "O144": [-1.74, 2.0, 3.57]}}, "r²SCAN": {"bonds_angstrom": {"Al137": {"O174": 1.79, "O123": 1.8, "O189": 1.83, "O176": 1.95, "O236": 2.16}, "Al127": {"O160": 1.75, "O191": 1.77, "O84": 1.77, "O107": 1.85}, "Al108": {"O199": 1.67, "O243": 1.76, "O123": 1.81, "O144": 1.87}}, "distances_across_the_vacancy_angstrom": {"Al137–Al108": {"now": 3.31, "clean": 2.69}, "Al127–Al108": {"now": 4.67, "clean": 3.32}, "Al137–Al127": {"now": 4.59, "clean": 3.33}}, "new_bonds_between_host_atoms_angstrom": {"O101–Al165": 1.84, "Al108–O144": 1.87, "Al126–O228": 2.02, "O133–Al215": 2.12, "Al137–O174": 1.79, "Al137–O236": 2.16}, "broken_bonds_angstrom": {"W77–O86": 3.22, "W78–O101": 2.91, "O94–Al108": 3.29, "Al165–O228": 2.97, "O174–Al235": 2.66, "O175–Al193": 2.79}, "largest_move_of_a_host_atom_angstrom": {"within 5 Å": 1.17, "beyond": 0.75}}}, "other_minima_without_the_electronic_search": {"HSE06": [{"eV_higher": 0.56}], "r²SCAN": [{"eV_higher": 0.17}, {"eV_higher": 0.41, "spin_in_the_oxide_muB": 1.0}, {"eV_higher": 0.52}]}, "electrons": {"HSE06": {"oxide_edges_nearest_the_defect_in_the_clean_stack_eV": {"valence": -4.05, "conduction": 1.39}, "those_edges_as_the_layer_of_defects_shifts_them_eV": {"valence": -4.58, "conduction": 0.86}, "peaks_that_it_adds_in_that_gap": "none found", "bader_electrons_gained_by_the_electrode": 0.97, "bader_charges": {"Al137": 2.58, "Al127": 2.57, "Al108": 2.57}, "their_changes_from_the_clean_stack": {"Al137": 0.01, "Al127": -0.02, "Al108": -0.02}, "spin_on_the_near_atoms_muB": 0.0, "shift_of_the_oxide's_bands_eV_by_distance_from_that_interface": {"4 Å": -0.44, "7 Å": -0.52, "10 Å": -0.95, "13 Å": -0.72, "15 Å": -0.37}}, "LAK": {"oxide_edges_nearest_the_defect_in_the_clean_stack_eV": {"valence": -3.32, "conduction": 1.16}, "those_edges_as_the_layer_of_defects_shifts_them_eV": {"valence": -3.87, "conduction": 0.61}, "peaks_that_it_adds_in_that_gap": "none found", "bader_electrons_gained_by_the_electrode": 1.02, "bader_charges": {"Al137": 2.6, "Al127": 2.58, "Al108": 2.59}, "their_changes_from_the_clean_stack": {"Al137": 0.01, "Al127": -0.02, "Al108": -0.02}, "spin_on_the_near_atoms_muB": 0.0, "shift_of_the_oxide's_bands_eV_by_distance_from_that_interface": {"4 Å": -0.47, "7 Å": -0.54, "10 Å": -0.97, "13 Å": -0.74, "15 Å": -0.38}}, "r²SCAN": {"oxide_edges_nearest_the_defect_in_the_clean_stack_eV": {"valence": -3.21, "conduction": 1.16}, "those_edges_as_the_layer_of_defects_shifts_them_eV": {"valence": -3.76, "conduction": 0.61}, "peaks_that_it_adds_in_that_gap": "none found", "bader_electrons_gained_by_the_electrode": 0.95, "bader_charges": {"Al137": 2.59, "Al127": 2.58, "Al108": 2.58}, "their_changes_from_the_clean_stack": {"Al137": 0.01, "Al127": -0.02, "Al108": -0.02}, "spin_on_the_near_atoms_muB": 0.0, "shift_of_the_oxide's_bands_eV_by_distance_from_that_interface": {"4 Å": -0.45, "7 Å": -0.53, "10 Å": -0.96, "13 Å": -0.73, "15 Å": -0.37}}}, "run_times": ["search of the defect's forms with the learned potential PET-MAD, 3 runs (258 to 260 atoms): 245 to 399 s each on 16 vCPUs (AMD EPYC, Intel Xeon).", "relaxation with r²SCAN, 15 runs (259 to 260 atoms): 66 to 471 s each on 16 vCPUs (AMD EPYC, Intel Xeon).", "single point with r²SCAN, 10 runs (258 to 260 atoms): 133 to 818 s each on 32 vCPUs (AMD EPYC, Intel Xeon).", "relaxation with r²SCAN, 7 runs (258 atoms): 253 to 645 s each on 32 vCPUs (AMD EPYC, Intel Xeon).", "relaxations with a learned potential, and not DFT, 3 runs (258 to 260 atoms): 9 to 16 s each on one shared H100.", "single point with HSE06, 5 runs (258 to 260 atoms): 111 to 151 s each on one H200.", "relaxation with HSE06, 6 runs (258 to 259 atoms): 23 to 42 s each on one H200.", "single point with LAK, 6 runs (258 to 260 atoms): 511 to 1,173 s each on 32 vCPUs (AMD EPYC, Intel Xeon).", "survey of an interstitial's places with the learned potential PET-MAD, 2 runs (260 atoms): 129 to 174 s each on 16 vCPUs (AMD EPYC).", "single point with PBEsol, 3 runs (259 to 260 atoms): 203 to 425 s each on 32 vCPUs (AMD EPYC, Intel Xeon)."]}